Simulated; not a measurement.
{"formula": "V5Ru4Ir", "space_group": "P4/mmm", "property": "magnetic ground state among collinear orders", "method": {"name": "r²SCAN", "program": "dft", "known_error": "On metals of V to Ni other than oxides and halides in our tests, it told rightly whether a magnet has a net moment or is an antiferromagnet in 82 of 96, made strong magnets' net moments 14% too large on average, and gave moments to 13 of 22 that have no magnetic order. Its competing phases and elements may have used any of our builds. Put on one zero, their energies agreed within 0.13 meV per atom in nine of ten, but about one magnetic run in fifty ended in another state."}, "notes": ["The moments are spins alone, and a site's is that within a sphere whose radius is about 0.4 of its atom's shortest bond.", "A label such as V1 counts that element's sites, in the structure's order.", "The values with spin–orbit coupling rest on a further run, with no atom moved and the spins started along c. All the others leave it out.", "Moments that are too large can reverse the polarisation's sign, as they do in iron.", "In our tests r²SCAN made most magnetic metals' net moments too large, a few by over half. A weak moment can be several times too large, and even a large one may not be real."], "caution": "Some of these results are doubtful; see the notes after them.", "values": {"magnetic_order": "ferrimagnetic", "kind_of_order_is_decided_in_this_method": false, "net_moment_μB_per_formula_unit": 1.85, "magnetisation_T": 0.16, "site_moments_μB": {"V1": 0.83, "V2": -0.4, "V3": 1.02, "Ru1": -0.06, "Ru2": -0.11, "Ir": -0.1}, "spin_polarisation_at_fermi_level_percent": -4, "with_spin_orbit": {"sizes_of_spin_moments_μB": {"V": {"from": 0.34, "to": 1.03}}, "net_spin_moment_μB_per_formula_unit": 2.0}, "without_it_on_the_same_k_points": {"sizes_of_spin_moments_μB": {"V": {"from": 0.36, "to": 1.03}}, "net_spin_moment_μB_per_formula_unit": 1.97}, "list_of_orders": [{"order": "the ground state's order (spins opposed in none of the V1–V1 pairs at 2.90 Å, all of the V1–V2 pairs at 3.14 Å, all of the V2–V3 pairs at 3.20 Å and none of the V3–V3 pairs at 3.45 Å)", "energy_meV_per_magnetic_atom": 0}, {"order": "spins opposed in none of the V1–V1 pairs at 2.90 Å, all of the V1–V2 pairs at 3.14 Å, all of the V2–V3 pairs at 3.20 Å and all of the V3–V3 pairs at 3.45 Å", "energy_meV_per_magnetic_atom": 2.5}, {"order": "spins opposed in none of the V1–V1 pairs at 2.90 Å, half of the V1–V2 pairs at 3.14 Å, all of the V2–V3 pairs at 3.20 Å and all of the V3–V3 pairs at 3.45 Å", "energy_meV_per_magnetic_atom": 9.0}]}, "structure": {"cell": {"a": 2.898, "c": 16.156}, "sites": [["V", "1a", 0, 0, 0], ["V", "2g", 0, 0, 0.195], ["V", "2g", 0, 0, 0.3931], ["Ru", "2h", 0.5, 0.5, 0.0978], ["Ru", "2h", 0.5, 0.5, 0.2864], ["Ir", "1d", 0.5, 0.5, 0.5]], "relaxed_in": "r²SCAN", "starting_structure": "a calculated one from the Alexandria database"}, "ground_state": {"method": "r²SCAN", "program": "dft", "energy_above_hull_meV_per_atom": 82}, "notes_on_the_results": {"notes": ["By their coarse meshes of k-points, the list's energies can be several meV off.", "The polarisation is averaged over about 0.1 eV, and is negative since it favours the minority spin.", "The magnetic order is undecided, since the lowest states are too close to rank with confidence. One of them has opposed spins and no net moment, and the values are for another.", "This is the lowest state found from 31 collinear starts. The list's distances and energies, per magnetic atom, are from rougher runs with fewer k-points, on the structure relaxed from parallel spins. Some spins of a parallel start turned over by themselves, so there is no relaxed parallel state to compare with. The list leaves out further states, from +10.5 up. The atoms that count as magnetic here are 3/5 of the V."]}}